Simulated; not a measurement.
{"formula": "Lu2In", "space_group": "P6_3/mmc", "property": "orbital make-up of the electronic states", "method": {"name": "r²SCAN, with Löwdin's projections of the states", "program": "our DFT code", "known_error": "In our tests on 61 crystals, our DFT code and VASP agreed within 0.05 eV on a centre and 1 point on a share nine times in ten, but another choice of orbitals often changes a share by 10 to 60% of itself, and typically moves a centre by 0.1 eV, or by 0.3 for an early metal's d and 0.7 for a metal's p."}, "notes": ["Our DFT code projects the states on free atoms' orbitals, made orthogonal by Löwdin's method, and our own script averages over energy, so counts and shares are approximate.", "A shell's centre is the mean energy of the middle 80% of its filled states, over all its element's atoms, and its marks are the means around their 10% and 90% points. Its count includes its share of the bonds, so a formally empty shell has one too.", "Energies are from the Fermi level, and states are counted down to −12 eV, or −17 for Lu 5d, In 5s and In 5p. A shell may have gaps between its marks, so its centre is a mean and needn't be a level. Weight in a distant band can pull a mark far out, and the centre too.", "Densities of states are of both spins, and are converged to about 5%, except beside narrow peaks and in dips. Those at the Fermi level are averaged over about 0.1 eV, so beside a steep edge they take in its tail.", "The rest of the states lies in shells that aren't named, such as most elements' outer s, or in no orbital, as between the atoms. Most metals' empty p shells aren't projected on, so their neighbours' counts and shares take in part of that weight.", "The d shell of Lu is wide enough to take in part of the neighbours' states, so its weight in the filled states and at the Fermi level can be too high.", "r²SCAN puts Lu's filled 4f levels too high, so their centre is too shallow.", "These states are calculated without spin–orbit coupling, which would split In 5p and Lu 4f."], "caution": "The crystal's structure or ground state is in some doubt; see the notes after the results.", "values": {"filled_shells": {"Lu 5d": {"electrons_per_atom": 2.1, "centre_eV": -1.92, "lower_mark_eV": -5.4, "upper_mark_eV": -0.3}, "Lu 4f": {"electrons_per_atom": 14.0, "centre_eV": -5.41, "lower_mark_eV": -5.5, "upper_mark_eV": -5.3}, "In 5s": {"electrons_per_atom": 1.1, "centre_eV": -6.1, "lower_mark_eV": -7.3, "upper_mark_eV": -3.6}, "In 5p": {"electrons_per_atom": 2.5, "centre_eV": -2.16, "lower_mark_eV": -4.4, "upper_mark_eV": -0.9}}, "states_at_the_fermi_level_per_eV_per_atom": 0.93, "mean_states_per_eV_per_atom_in_ranges_from_the_fermi_level": {"−1.5 to 0 eV": 0.69, "−0.3 to 0 eV": 0.68, "0 to 0.3 eV": 1.08, "0 to 1.5 eV": 0.85}, "shares_at_the_fermi_level_percent": {"Lu 5d": 85, "In 5p": 8, "the rest": 6}, "states_at_the_fermi_level_per_eV_per_atom_of_its_element": {"Lu 5d": 1.18, "Lu 4f": 0.002, "In 5s": 0.011, "In 5p": 0.23}}, "structure": {"cell": {"a": 5.237, "c": 6.556}, "sites": [["Lu", "2a", 0, 0, 0], ["Lu", "2c", "1/3", "2/3", 0.25], ["In", "2d", "1/3", "2/3", 0.75]], "relaxed_in": "r²SCAN", "starting_structure": "a calculated one from the Materials Project"}, "ground_state": {"method": "r²SCAN", "program": "our DFT code", "energy_above_hull_meV_per_atom": 0, "magnetic_order": "ferromagnetic", "kind_of_order_is_decided_in_this_method": false}, "notes_on_the_results": {"notes": ["Within 1.5 eV of the Fermi level the density of states, per eV and atom and averaged over about 0.1 eV, is highest (1.32) at −1.20 eV. It stays above half of that from −1.43 to −0.88 eV. Within 1.5 eV of the Fermi level it is lowest (0.28) at −0.60 eV.", "The remaining notes are on the crystal's structure and ground state.", "The magnetic order is undecided, since the lowest states are too close to rank with confidence. DFT often gives a metal weak moments that the real one lacks, so this one's may not be real."]}, "run_times": {"this_property": ["Our DFT code, r²SCAN single point with density of states (6 atoms, 384 k-points, 2,250-point k-mesh for the density of states, spin-polarised): 31 s on 16 vCPUs (AMD EPYC)."]}}